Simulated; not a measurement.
{"material": "TiGe2", "structure_type": "space group Fddd", "space_group": "Fddd (70)", "method": "Plane-wave PAW DFT, on a perfect, fully ordered crystal. r²SCAN, PBEsol and RPBE each relaxed it at 0 K within its space group, and searched its primitive cell for a lower electronic or magnetic state. Each keeps its own lattice. The main method is r²SCAN, whose lattice and moments any further method takes, with no such search. Spin–orbit coupling is left out unless it's named. Each film or square line is a flawless single crystal at 295 K, with the bulk's bands, and with walls that are assumed to scatter every electron diffusely. Grain boundaries, liners, surface states and confinement are left out, so the narrowest widths only show that model's limit. It's solved in the relaxation-time approximation, in which each state takes the transport time of the nearest patch of the Fermi surface in the bulk's full Boltzmann solution for scattering by phonons. A mean is over 192 evenly spread orientations, as for long grains in series.", "lab_check": "This model passed its lab check on elemental metals' films. With diffuse faces the main method differed from 16 measured rises in resistivity of thin single-crystal films, of 6 elemental metals and nearly all from one laboratory, by 39% on average (12 too low), where our limit for passing is 50%, and gave about half of the one magnet's. It differed from 12 less certain values by a factor of 1.5 on average. An earlier study of this model missed a stricter limit on more films. Lines are unchecked. No compound has a firm check.", "conventional_cell_by_method": {"r²SCAN": {"a_A": 5.0338, "b_A": 8.6211, "c_A": 8.747}, "PBEsol": {"a_A": 4.9954, "b_A": 8.5295, "c_A": 8.7288}, "RPBE": {"a_A": 5.1169, "b_A": 8.742, "c_A": 8.8846}}, "primitive_cell_in_r²SCAN": {"vectors_A": [[0.0, 4.3106, 4.3735], [2.5169, 0.0, 4.3735], [2.5169, 4.3106, 0.0]], "fractional_sites": [["Ti", 0.75, 0.75, 0.75], ["Ti", 0.5, 0.5, 0.5], ["Ge", 0.0818, 0.4182, 0.0818], ["Ge", 0.4182, 0.0818, 0.4182], ["Ge", 0.1682, 0.8318, 0.1682], ["Ge", 0.8318, 0.1682, 0.8318]]}, "largest_difference_from_a_fuller_solution_on_the_Cartesian_axes_at_5_to_20_nm_percent": {"r²SCAN": 3.0, "PBEsol": 2.7, "RPBE": 2.9}, "widths_nm": [2, 3, 4, 5, 7, 10, 15, 20, 30, 50], "mean_resistivity_uohm_cm": {"r²SCAN": {"bulk": 13.8, "film": [45.7, 36.1, 31.0, 27.8, 24.0, 21.0, 18.5, 17.3, 16.0, 15.1], "line": [84.7, 61.4, 49.7, 42.5, 34.3, 28.0, 23.1, 20.6, 18.2, 16.3]}, "PBEsol": {"bulk": 13.1, "film": [44.1, 34.9, 29.9, 26.8, 23.1, 20.1, 17.8, 16.5, 15.3, 14.4], "line": [82.3, 59.6, 48.2, 41.2, 33.2, 27.0, 22.2, 19.8, 17.5, 15.6]}, "RPBE": {"bulk": 16.0, "film": [49.1, 39.1, 33.8, 30.4, 26.4, 23.3, 20.8, 19.5, 18.3, 17.3], "line": [88.4, 64.7, 52.6, 45.3, 36.9, 30.5, 25.4, 22.9, 20.5, 18.6]}}, "least_and_most_of_the_orientations_tried_in_r²SCAN_uohm_cm": {"film": {"5 nm": [22.0, 34.4], "10 nm": [17.9, 24.6], "20 nm": [15.7, 19.2]}, "line": {"5 nm": [35.5, 52.6], "10 nm": [24.7, 32.9], "20 nm": [18.7, 23.1]}}, "by_top_face_in_r²SCAN_uohm_cm": {"(001), with the current along [110]": {"film": {"5 nm": 22.7, "10 nm": 18.8, "20 nm": 16.6}, "line": {"5 nm": 38.6, "10 nm": 26.4, "20 nm": 20.2}}, "(001), with the current at right angles to [110]": {"film": {"5 nm": 22.7, "10 nm": 18.5, "20 nm": 16.0}, "line": {"5 nm": 36.8, "10 nm": 25.4, "20 nm": 19.3}}, "(100), with the current along [011]": {"film": {"5 nm": 31.5, "10 nm": 22.8, "20 nm": 18.3}, "line": {"5 nm": 52.6, "10 nm": 32.9, "20 nm": 23.1}}, "(100), with the current at right angles to [011]": {"film": {"5 nm": 31.5, "10 nm": 22.8, "20 nm": 18.3}, "line": {"5 nm": 52.5, "10 nm": 32.9, "20 nm": 23.1}}, "(010), with the current along [100]": {"film": {"5 nm": 24.3, "10 nm": 18.7, "20 nm": 15.7}, "line": {"5 nm": 37.0, "10 nm": 24.9, "20 nm": 18.7}}, "(010), with the current at right angles to [100]": {"film": {"5 nm": 22.0, "10 nm": 17.9, "20 nm": 15.7}, "line": {"5 nm": 41.9, "10 nm": 27.4, "20 nm": 20.2}}, "(110), with the current along [1-10]": {"film": {"5 nm": 28.6, "10 nm": 21.6, "20 nm": 17.9}, "line": {"5 nm": 38.5, "10 nm": 26.4, "20 nm": 20.2}}, "(110), with the current at right angles to [1-10]": {"film": {"5 nm": 30.3, "10 nm": 21.9, "20 nm": 17.6}, "line": {"5 nm": 42.0, "10 nm": 27.5, "20 nm": 20.2}}, "(101), with the current along [10-1]": {"film": {"5 nm": 26.0, "10 nm": 20.1, "20 nm": 16.8}, "line": {"5 nm": 35.6, "10 nm": 24.7, "20 nm": 19.0}}, "(101), with the current at right angles to [10-1]": {"film": {"5 nm": 28.3, "10 nm": 21.6, "20 nm": 18.0}, "line": {"5 nm": 38.0, "10 nm": 26.5, "20 nm": 20.5}}, "(011), with the current along [100]": {"film": {"5 nm": 25.8, "10 nm": 19.5, "20 nm": 16.1}, "line": {"5 nm": 37.3, "10 nm": 25.1, "20 nm": 18.9}}, "(011), with the current at right angles to [100]": {"film": {"5 nm": 34.4, "10 nm": 24.6, "20 nm": 19.2}, "line": {"5 nm": 52.5, "10 nm": 32.9, "20 nm": 23.1}}, "(111), with the current along [1-10]": {"film": {"5 nm": 28.1, "10 nm": 21.4, "20 nm": 17.7}, "line": {"5 nm": 38.8, "10 nm": 26.6, "20 nm": 20.3}}, "(111), with the current at right angles to [1-10]": {"film": {"5 nm": 27.0, "10 nm": 20.7, "20 nm": 17.1}, "line": {"5 nm": 39.6, "10 nm": 26.6, "20 nm": 19.9}}}, "mean_resistivity_of_a_10_nm_line": {"range_across_methods_as_percent_of_their_mean": 12.0, "over_copper's_in_the_same_functional": {"r²SCAN": 3.45, "PBEsol": 3.37, "RPBE": 3.51}}, "mean_resistivity_of_a_5_nm_line": {"range_across_methods_as_percent_of_their_mean": 9.5, "over_copper's_in_the_same_functional": {"r²SCAN": 2.93, "PBEsol": 2.87, "RPBE": 2.94}}, "run_times": ["r²SCAN relaxation of the crystal, with a search for lower electronic states, in the DFT code (6 atoms): 149 s on 32 vCPUs (AMD EPYC 9755).", "PBEsol relaxation of the crystal, with a search for lower electronic states, in the DFT code (6 atoms): 165 s on 32 vCPUs (Intel Xeon).", "RPBE relaxation of the crystal, with a search for lower electronic states, in the DFT code (6 atoms): 65 s on 32 vCPUs (AMD EPYC).", "r²SCAN phonons and phonon-limited resistivity, in the DFT code (6 atoms): 271 s on one H100.", "PBEsol phonons and phonon-limited resistivity, in the DFT code (6 atoms): 1,050 s on 32 vCPUs (AMD EPYC).", "RPBE phonons and phonon-limited resistivity, in the DFT code (6 atoms): 147 s on one H100."]}